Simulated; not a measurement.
{"formula": "CaSn2Bi", "space_group": "P4/mmm", "property": "electric field gradients and quadrupole couplings", "method": {"name": "r²SCAN+rVV10", "program": "dft", "known_error": "In our tests on 74 crystals, 83 quadrupole couplings of various elements lay typically 10% from the measured ones, and within 25% four times in five, though small ones can be far off."}, "notes": ["The gradients are for atoms at rest. Vzz is the tensor's principal value of largest size. A coupling is the size of eQVzz/h, for the isotope's tabulated quadrupole moment Q (Stone, IAEA, INDC(NDS)-0833, 2021, and for Bi arXiv:2503.19488). The gradients are calculated with harder PAW data than usual, which can change the gradients at elements other than Bi by about a tenth.", "Spin–orbit coupling is left out, which can move the gradients at and beside Sn and Bi. In our tests it moved some heavy elements' by next to nothing, and Bi's in Bi₂Se₃ by over half."], "caution": "Some of these results are doubtful; see the notes after them.", "structure": {"cell": {"a": 4.678, "c": 5.066}, "sites": [["Ca", "1a", 0, 0, 0], ["Sn", "2e", 0, 0.5, 0.5], ["Bi", "1c", 0.5, 0.5, 0]], "relaxed_in": "r²SCAN+rVV10", "starting_structure": "a calculated one from the Alexandria database"}, "values": {"sites": {"Ca": {"Vzz_1e21_V_per_m2": 0.59, "asymmetry": 0.0, "isotope": "43Ca", "quadrupole_coupling_size_MHz": 0.583, "highest_NQR_line_MHz": 0.125}, "Sn": {"Vzz_1e21_V_per_m2": 12.5, "asymmetry": 0.51}, "Bi": {"Vzz_1e21_V_per_m2": 61.3, "asymmetry": 0.0, "Vzz_axis": "along c", "isotope": "209Bi", "quadrupole_coupling_size_MHz": 626, "highest_NQR_line_MHz": 104}}}, "ground_state": {"method": "r²SCAN+rVV10", "program": "dft", "energy_above_hull_meV_per_atom": 74, "magnetic_order": "none"}, "notes_on_the_results": {"notes": ["By Löwdin's projections, Bi's p orbital along the axis of Vzz holds 0.92 electrons, and the two across it 1.19 each on average. These counts move charge from anions to cations, so they compare only between sites with like neighbours, and to about 0.03 electron. In our tests such counts followed large changes of a gradient, but not always those of about 10%.", "At Ca and Sn, a coarser mesh of k-points may change the gradient by up to a quarter, or by 0.04 × 10²¹ V/m² where it is small."]}, "run_times": {"this_property": ["r²SCAN+rVV10 single point with electric field gradients, 2 runs (4 atoms, 800 eV cutoff): 20 s (3,600 k-points) and 39 s (8,670 k-points) on 16 vCPUs (AMD EPYC).", "r²SCAN+rVV10 single point (4 atoms, 1,764 k-points): 30 s on 4 vCPUs (Intel Xeon).", "Together these used 18 vCPU-minutes."]}}